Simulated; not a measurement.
{"material": "amorphous Sr₀.₈B₀.₂O₁.₁ on GaN", "family": "amorphous insulators on GaN and silicon carbide", "design": {"channel": "GaN", "host": "Sr", "guest": "B", "share": 0.2, "nitrogen": 0}, "what": "one cell of amorphous Sr₀.₈B₀.₂O₁.₁", "formula": "Sr40B10O55", "method": "Quenched from the melt with the learned potential PET-MAD, which also gave the vibrations, and relaxed with its cell in r²SCAN (our DFT code). The gap with vibrations is from one snapshot, so its difference from the gap at rest is noisy. A gap is at Γ. It passes over one filled level for every 20 anions, and up to as many empty ones that are spread over fewer than ten atoms. Our DFT code is version 0.2.0, and VASP is version 6.6.1, in our patched build r10. PET-MAD gives forces in two ways, as the gradient of its energy and by a quicker direct prediction, which needn't agree with it. This cell was quenched with the gradient, and the glasses in the method's own check against measurements with the direct forces. The optical permittivity is from r²SCAN in VASP.", "check_against_measurements": {"summary": "Barriers for holes were compared with 18 photoemission values from three groups, mostly of simple oxides on GaN. A change of insulator within one group's values was 0.63 eV off, against 1.03 eV for predicting no change, but among the metal oxides alone it was hardly better than predicting no change. Barriers for electrons failed the same check (1.6 eV off, no better than no change), and oxynitrides, the interface's own dipole and the other properties are unchecked.", "properties": {"barrier for holes": {"bar": "missed, with an error in a change of 0.63 eV, where 0.5 was allowed and predicting no change gives 1.03", "least_change_taken_as_resolved": "0.65 eV"}}, "failed": {"barrier for electrons": "an error in a change of 1.63 eV, against a bar of 0.50 and 1.60 for predicting no change"}}, "known_limit": "Against 12 measured cases on GaN and SiC, ten of this method's conduction edges were within about 0.8 eV, as often high as low. MgO's was about 3 eV too low, and that of an oxide of Al and Ti 1.5 eV too high. So a change in the barrier for electrons between insulators was no better than predicting none.", "caveats": ["By our own rule, a cell is partly crystallised if its cations' strongest Bragg peak is over half a perfect crystal's. Glassy ones have 0.15 to 0.4 of it, and some lie between.", "The hybrid's gaps of these glasses can miss those of real films by about 2 eV either way. Silica's is 9.9 eV against a measured 8.9 (Afanas'ev and Stesmans, 2000), and MgO's barriers on GaN are 2.3 eV for holes and 0.1 for electrons, against a measured 1.2 and 2.8 (Supardan and colleagues, 2019)."], "quench_ps": 13.8, "partly_crystallised": false, "density_g_cm3": 4.17, "optical_permittivity_zz": 3.106, "gap_ev": {"r2scan": 3.201, "hse06": 4.158, "dielectric_dependent_pbe0": 5.509, "dielectric_dependent_pbe0_with_vibrations": 5.528}, "cations": {"B": {"anions_around": 3.0, "median_bond_angstrom": 1.385}, "Sr": {"anions_around": 5.9, "median_bond_angstrom": 2.552}}, "largest_force_left_ev_angstrom": 0.03, "structure_from_learned_potential": {"lattice_angstrom": [[12.138, 0.0, 0.0], [0.0, 12.138, 0.0], [0.0, 0.0, 12.138]], "sites_fractional": [["O", 0.619, 0.1882, 0.0055], ["B", 0.0108, 0.7707, 0.5242], ["Sr", 0.1912, 0.9386, 0.5548], ["Sr", 0.7332, 0.6304, 0.58], ["B", 0.2802, 0.6104, 0.4399], ["O", 0.1978, 0.7024, 0.1008], ["O", 0.3637, 0.9184, 0.0422], ["B", 0.9486, 0.5686, 0.098], ["Sr", 0.6341, 0.8084, 0.3767], ["O", 0.3276, 0.2127, 0.8131], ["Sr", 0.0652, 0.5231, 0.5593], ["O", 0.2642, 0.9859, 0.1978], ["Sr", 0.5674, 0.9998, 0.005], ["Sr", 0.6044, 0.5244, 0.8033], ["O", 0.4162, 0.625, 0.1635], ["O", 0.2263, 0.5498, 0.3587], ["Sr", 0.2376, 0.3389, 0.3914], ["O", 0.1864, 0.1381, 0.4296], ["O", 0.0117, 0.8548, 0.6039], ["Sr", 0.3177, 0.1885, 0.6142], ["O", 0.947, 0.3942, 0.4205], ["Sr", 0.7725, 0.2455, 0.6693], ["Sr", 0.1381, 0.2823, 0.7984], ["O", 0.8058, 0.3705, 0.1487], ["O", 0.6579, 0.6115, 0.3956], ["O", 0.4295, 0.4416, 0.8761], ["O", 0.2384, 0.4183, 0.9303], ["Sr", 0.4262, 0.7166, 0.6007], ["O", 0.9345, 0.2476, 0.8151], ["O", 0.9272, 0.6918, 0.5365], ["O", 0.8758, 0.6297, 0.1641], ["Sr", 0.2373, 0.501, 0.1609], ["Sr", 0.981, 0.3229, 0.2261], ["Sr", 0.2441, 0.2141, 0.0443], ["O", 0.3989, 0.1002, 0.1116], ["Sr", 0.5262, 0.2522, 0.1685], ["O", 0.1721, 0.295, 0.2085], ["O", 0.9118, 0.1368, 0.2441], ["Sr", 0.3361, 0.789, 0.2415], ["O", 0.6306, 0.444, 0.1918], ["Sr", 0.0416, 0.202, 0.548], ["Sr", 0.0913, 0.0618, 0.2697], ["O", 0.8185, 0.9277, 0.7816], ["O", 0.4829, 0.9246, 0.3072], ["O", 0.308, 0.6655, 0.798], ["O", 0.7769, 0.6453, 0.7816], ["Sr", 0.544, 0.0098, 0.6187], ["B", 0.3505, 0.4064, 0.9494], ["O", 0.286, 0.8348, 0.6997], ["Sr", 0.8853, 0.4666, 0.8082], ["Sr", 0.7703, 0.1385, 0.3783], ["B", 0.8601, 0.3869, 0.4954], ["O", 0.9407, 0.878, 0.9253], ["O", 0.055, 0.5531, 0.7535], ["Sr", 0.9667, 0.7402, 0.7621], ["Sr", 0.9989, 0.0515, 0.8089], ["O", 0.4323, 0.332, 0.3704], ["Sr", 0.837, 0.9536, 0.1872], ["O", 0.7131, 0.4768, 0.0133], ["O", 0.1462, 0.094, 0.683], ["Sr", 0.4877, 0.5371, 0.3261], ["Sr", 0.3783, 0.0883, 0.3549], ["O", 0.2603, 0.5941, 0.5494], ["O", 0.0895, 0.7682, 0.4452], ["O", 0.1639, 0.7895, 0.8485], ["Sr", 0.6366, 0.821, 0.7962], ["B", 0.835, 0.9014, 0.8924], ["O", 0.3848, 0.37, 0.0526], ["O", 0.941, 0.5739, 0.9844], ["B", 0.7172, 0.4308, 0.1159], ["O", 0.7767, 0.9362, 0.3818], ["Sr", 0.2996, 0.0119, 0.8273], ["Sr", 0.3798, 0.7337, 0.9791], ["B", 0.2495, 0.7627, 0.7779], ["Sr", 0.523, 0.5245, 0.0443], ["B", 0.5666, 0.9865, 0.2572], ["Sr", 0.1202, 0.888, 0.0311], ["Sr", 0.0515, 0.7104, 0.2561], ["O", 0.5088, 0.9804, 0.8118], ["O", 0.6332, 0.9328, 0.1845], ["O", 0.1854, 0.3481, 0.6046], ["Sr", 0.7931, 0.5104, 0.3094], ["Sr", 0.5231, 0.2384, 0.8336], ["O", 0.7472, 0.8896, 0.9634], ["O", 0.0197, 0.8898, 0.1988], ["Sr", 0.7858, 0.2711, 0.9649], ["O", 0.1431, 0.0733, 0.9475], ["O", 0.6969, 0.3547, 0.8096], ["O", 0.375, 0.0147, 0.538], ["O", 0.5799, 0.0966, 0.2869], ["B", 0.3426, 0.0018, 0.1174], ["Sr", 0.8295, 0.9254, 0.5681], ["O", 0.0333, 0.5134, 0.1492], ["O", 0.7581, 0.3485, 0.4611], ["O", 0.3652, 0.6832, 0.4106], ["Sr", 0.7669, 0.6814, 0.9941], ["O", 0.8643, 0.1152, 0.5556], ["O", 0.8741, 0.423, 0.6019], ["Sr", 0.3141, 0.4845, 0.7071], ["Sr", 0.1343, 0.5962, 0.9278], ["Sr", 0.5609, 0.3642, 0.5208], ["O", 0.5663, 0.6853, 0.9313], ["O", 0.5603, 0.2076, 0.6321], ["O", 0.6251, 0.8107, 0.5896], ["O", 0.5137, 0.5307, 0.6284]]}, "structure_after_r2scan": {"lattice_angstrom": [[12.261, -0.193, -0.006], [-0.193, 11.861, -0.188], [-0.006, -0.188, 12.308]], "sites_fractional": [["O", 0.6177, 0.1933, 0.0036], ["B", 0.9968, 0.7569, 0.5241], ["Sr", 0.1844, 0.9329, 0.5501], ["Sr", 0.713, 0.6298, 0.5782], ["B", 0.2858, 0.6116, 0.431], ["O", 0.1992, 0.701, 0.0965], ["O", 0.3652, 0.9176, 0.0433], ["B", 0.9497, 0.5637, 0.0911], ["Sr", 0.621, 0.8135, 0.3764], ["O", 0.3298, 0.2099, 0.8101], ["Sr", 0.0714, 0.5278, 0.5598], ["O", 0.2632, 0.9926, 0.1929], ["Sr", 0.5684, 0.9995, 0.007], ["Sr", 0.6067, 0.5228, 0.8047], ["O", 0.4156, 0.6265, 0.1607], ["O", 0.2307, 0.5576, 0.3448], ["Sr", 0.2337, 0.346, 0.3975], ["O", 0.184, 0.1405, 0.4372], ["O", 0.0032, 0.8516, 0.595], ["Sr", 0.3104, 0.1851, 0.6136], ["O", 0.944, 0.3999, 0.4115], ["Sr", 0.7703, 0.2393, 0.6685], ["Sr", 0.1446, 0.2745, 0.807], ["O", 0.7966, 0.3682, 0.1589], ["O", 0.6474, 0.6168, 0.3945], ["O", 0.4313, 0.4415, 0.8767], ["O", 0.2415, 0.4229, 0.9318], ["Sr", 0.422, 0.7203, 0.6001], ["O", 0.937, 0.2449, 0.8199], ["O", 0.907, 0.6836, 0.5374], ["O", 0.8815, 0.6274, 0.1589], ["Sr", 0.2365, 0.4992, 0.1528], ["Sr", 0.9772, 0.3236, 0.2215], ["Sr", 0.249, 0.2108, 0.0561], ["O", 0.4065, 0.1033, 0.1161], ["Sr", 0.5349, 0.2545, 0.1706], ["O", 0.1687, 0.2911, 0.2151], ["O", 0.9133, 0.1303, 0.2383], ["Sr", 0.3336, 0.7898, 0.238], ["O", 0.6279, 0.4518, 0.1971], ["Sr", 0.037, 0.2037, 0.5601], ["Sr", 0.0938, 0.07, 0.272], ["O", 0.8242, 0.9251, 0.7887], ["O", 0.4825, 0.9307, 0.2929], ["O", 0.3082, 0.6676, 0.7921], ["O", 0.7753, 0.6446, 0.78], ["Sr", 0.5363, 0.011, 0.6187], ["B", 0.3522, 0.4071, 0.9489], ["O", 0.2766, 0.8326, 0.6917], ["Sr", 0.8916, 0.4615, 0.7971], ["Sr", 0.7734, 0.1305, 0.3708], ["B", 0.8703, 0.3867, 0.4966], ["O", 0.938, 0.8708, 0.9336], ["O", 0.0516, 0.5691, 0.7479], ["Sr", 0.9594, 0.7452, 0.758], ["Sr", 0.9992, 0.0492, 0.8171], ["O", 0.4257, 0.332, 0.3732], ["Sr", 0.844, 0.9391, 0.1852], ["O", 0.713, 0.4756, 0.0225], ["O", 0.1421, 0.0888, 0.6863], ["Sr", 0.4822, 0.5362, 0.3217], ["Sr", 0.377, 0.0947, 0.3563], ["O", 0.2734, 0.5761, 0.5353], ["O", 0.08, 0.7344, 0.4544], ["O", 0.1755, 0.7976, 0.8543], ["Sr", 0.6376, 0.824, 0.798], ["B", 0.8359, 0.8994, 0.8983], ["O", 0.3846, 0.3712, 0.0504], ["O", 0.9402, 0.566, 0.9788], ["B", 0.714, 0.4324, 0.1242], ["O", 0.7786, 0.9262, 0.3775], ["Sr", 0.2956, 0.0081, 0.8282], ["Sr", 0.3789, 0.7297, 0.9763], ["B", 0.2495, 0.7645, 0.7756], ["Sr", 0.5267, 0.5273, 0.0454], ["B", 0.5679, 0.0023, 0.2593], ["Sr", 0.1235, 0.8881, 0.0373], ["Sr", 0.0561, 0.7014, 0.2566], ["O", 0.5089, 0.9836, 0.8112], ["O", 0.642, 0.9627, 0.1869], ["O", 0.1875, 0.3483, 0.6142], ["Sr", 0.7922, 0.5203, 0.3178], ["Sr", 0.5234, 0.2344, 0.834], ["O", 0.7471, 0.8922, 0.966], ["O", 0.0289, 0.8857, 0.2075], ["Sr", 0.7862, 0.2773, 0.9657], ["O", 0.1447, 0.0768, 0.9485], ["O", 0.7043, 0.3566, 0.8089], ["O", 0.3708, 0.01, 0.5323], ["O", 0.5767, 0.1112, 0.3056], ["B", 0.3464, 0.0038, 0.1183], ["Sr", 0.8237, 0.9198, 0.5632], ["O", 0.0338, 0.508, 0.1378], ["O", 0.7587, 0.3781, 0.4765], ["O", 0.3668, 0.694, 0.41], ["Sr", 0.7738, 0.6785, 0.99], ["O", 0.8574, 0.1135, 0.5476], ["O", 0.9089, 0.3856, 0.6014], ["Sr", 0.3226, 0.4823, 0.7051], ["Sr", 0.1312, 0.5981, 0.9231], ["Sr", 0.561, 0.3631, 0.5167], ["O", 0.5685, 0.6875, 0.9317], ["O", 0.5608, 0.211, 0.6328], ["O", 0.6223, 0.8177, 0.5897], ["O", 0.5196, 0.5353, 0.6304]]}, "run_times": ["r²SCAN and HSE06 on the channel's crystal in our DFT code (4 atoms): 11 s on 16 vCPUs (Intel Xeon).", "melt and quench of the insulator on the channel with PET-MAD, 10 runs (282 atoms): 996 to 1,590 s each on 16 vCPUs (AMD EPYC).", "r²SCAN relaxation of the stack in our DFT code, 10 runs (372 atoms): 498 to 1,105 s each on 16 vCPUs (AMD EPYC, Intel Xeon).", "melt, quench and vibrations of the glass with PET-MAD, on its energy's gradient, 6 runs (105 atoms): 4,225 to 4,439 s each on 4 vCPUs (AMD EPYC).", "r²SCAN relaxation of the glass in our DFT code, 6 runs (105 atoms): 137 to 455 s each on 16 vCPUs (AMD EPYC, Intel Xeon).", "levels of the glass in our DFT code, once with HSE06 and twice with dielectric-dependent PBE0, 6 runs (105 atoms): 234 to 678 s each on 16 vCPUs (AMD EPYC, Intel Xeon)."]}